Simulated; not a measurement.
{"formula": "C15H12N4O2", "space_group": "P-1", "property": "Bader charges", "method": {"name": "r²SCAN+rVV10, with Bader's analysis of the density", "program": "our DFT code", "known_error": "In our tests on over 100 crystals, our DFT code's and VASP's mean charges of an element differed by 0.01 e in the median, and by about 0.3 e at most, in perchlorates, where our DFT code's match a calculation with all the electrons."}, "notes": ["Sites are numbered by element in the order of the structure's list, and are given only where an element's atoms differ by 0.05 e or more.", "A Bader charge is not an oxidation state: in a salt it's usually smaller, and in an alloy it also counts how the atoms share the space.", "Our own script averages the atoms' charges, and gives any maximum of the density on a bond between two like atoms of a non-metal or metalloid to those atoms.", "The remaining notes are on the crystal's structure and ground state.", "In a crystal of molecules, the gap in r²SCAN+rVV10 was typically 35 to 45% narrower than by G₀W₀ in our tests."], "values": {"mean_charges_e": {"C": 0.32, "H": 0.25, "O": -1.27, "N": -1.32}, "charges_of_unlike_sites_e": {"C1": -0.01, "C2": 0.0, "C3": 0.0, "C4": 0.94, "C5": 0.43, "C6": 0.09, "C7": -0.01, "C8": -0.02, "C9": 2.0, "C10": 0.0, "C11": 0.92, "C12": 0.01, "C13": 0.09, "C14": 0.42, "C15": -0.02, "H1": 0.11, "H2": 0.09, "H3": 0.63, "H4": 0.11, "H5": 0.08, "H6": 0.62, "H7": 0.07, "H8": 0.08, "H9": 0.12, "H10": 0.5, "H11": 0.5, "H12": 0.06, "N1": -1.31, "N2": -1.33, "N3": -1.34, "N4": -1.29}, "mean_basin_volumes_Å3": {"C": 10.1, "H": 5.0, "O": 17.6, "N": 18.0}}, "structure": {"cell": {"a": 6.684, "b": 7.691, "c": 12.834, "alpha": 85.12, "beta": 78.85, "gamma": 83.23}, "sites": [["C", "2i", 0.0267, 0.1104, 0.349], ["C", "2i", 0.0382, 0.2737, 0.5006], ["C", "2i", 0.0704, 0.7888, 0.5674], ["C", "2i", 0.2162, 0.489, 0.2028], ["C", "2i", 0.2403, 0.072, 0.3305], ["C", "2i", 0.2514, 0.2337, 0.4826], ["C", "2i", 0.2428, 0.775, 0.9586], ["C", "2i", 0.2423, 0.6931, 0.8662], ["C", "2i", 0.2903, 0.9401, 0.1571], ["C", "2i", 0.3521, 0.1336, 0.3984], ["C", "2i", 0.3693, 0.2966, 0.5499], ["C", "2i", 0.3959, 0.3182, 0.0564], ["C", "2i", 0.4002, 0.3991, 0.149], ["C", "2i", 0.4244, 0.769, 0.9987], ["C", "2i", 0.4183, 0.6044, 0.8112], ["H", "2i", 0.0385, 0.6498, 0.4335], ["H", "2i", 0.062, 0.9398, 0.7014], ["H", "2i", 0.1111, 0.0929, 0.8345], ["H", "2i", 0.1031, 0.8433, 0.9992], ["H", "2i", 0.1002, 0.7001, 0.8367], ["H", "2i", 0.1599, 0.267, 0.7738], ["H", "2i", 0.2353, 0.7583, 0.554], ["H", "2i", 0.2539, 0.3242, 0.0266], ["H", "2i", 0.4184, 0.5392, 0.7397], ["H", "2i", 0.422, 0.184, 0.8833], ["H", "2i", 0.4986, 0.9274, 0.2545], ["H", "2i", 0.5175, 0.1046, 0.385], ["O", "2i", 0.1234, 0.9983, 0.1337], ["O", "2i", 0.2258, 0.1613, 0.8053], ["N", "2i", 0.0652, 0.5619, 0.2454], ["N", "2i", 0.3507, 0.9719, 0.249], ["N", "2i", 0.4389, 0.8391, 0.0929], ["N", "2i", 0.468, 0.3466, 0.6036]], "relaxed_in": "r²SCAN+rVV10", "starting_structure": "a measured one from the Crystallography Open Database"}, "ground_state": {"method": "r²SCAN+rVV10", "program": "our DFT code", "energy_above_hull_meV_per_atom": 215, "magnetic_order": "none"}, "notes_on_the_results": {"notes": ["The remaining notes are on the crystal's structure and ground state.", "Its volume ends 6% smaller than in the measured structure from which it began. The calculation leaves out thermal and zero-point expansion."]}, "run_times": {"this_property": ["Our DFT code, r²SCAN+rVV10 single point with Bader charges (66 atoms, 72 k-points): 67 s on 16 vCPUs (Intel Xeon)."]}}